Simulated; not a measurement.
{"formula": "CsUO2(SeO3)Cl", "space_group": "P2_1/c", "property": "surface energy and band edges", "of": {"face": "(0 1 0)", "termination": "Cl, with O at 1.40 Å, O at 2.15 Å, USe at 2.53 Å, 2 O at 2.88 Å and O at 3.85 Å beneath it as cut"}, "method": {"name": "r²SCAN on a slab, with HSE06 for the band edges that are marked so", "program": "dft", "known_error": "In our tests on ten faces, ionisation energies were on average 0.4 eV off in HSE06 and 0.8 in r²SCAN, and up to 1.1 and 1.7 too low (MgO), and seven faces' affinities 0.3 and 0.4 eV off on average, and up to 0.9 and 1.2; the surface energy is untested."}, "notes": ["The band edges are the crystal's own, and leave out the face's states in the gap.", "The cut isn't flat, but goes round some atoms.", "The cut breaks 8.4 Cs–Cl (3.49 to 3.65 Å) and 5.6 Cs–O (3.12 to 3.43 Å) bonds per nm², for the two new faces together.", "The slab is bare and stoichiometric. A learned potential (PET-OMat) chose its cut and starting positions, from which r²SCAN relaxed it, with its middle held. A reconstruction may have been missed.", "The remaining notes are on the crystal's structure and ground state.", "Where empty 5f levels set the gap, that in r²SCAN can be far narrower than a hybrid functional's, and we haven't tested it against measurement.", "With spin–orbit coupling a gap in r²SCAN is usually too narrow, so it needn't be nearer the real one than the gap without."], "caution": "The crystal's structure or ground state is in some doubt; see the notes after the results.", "structure": {"cell": {"a": 6.58, "b": 11.068, "c": 12.471, "beta": 119.07}, "sites": [["Cs", "4e", 0.0838, 0.003, 0.3147], ["U", "4e", 0.4105, 0.1659, 0.0537], ["Se", "4e", 0.1889, 0.6634, 0.5326], ["Cl", "4e", 0.3633, 0.1069, 0.617], ["O", "4e", 0.0887, 0.1327, 0.0787], ["O", "4e", 0.211, 0.1989, 0.8959], ["O", "4e", 0.2817, 0.7337, 0.966], ["O", "4e", 0.3354, 0.5453, 0.5096], ["O", "4e", 0.3945, 0.6331, 0.2892]], "relaxed_in": "r²SCAN", "starting_structure": "a measured one from the Crystallography Open Database", "slab": {"atoms": 72, "thickness_A": 22.1, "surface_cell": {"a": 6.58, "b": 10.91, "gamma": 87.3}}}, "values": {"surface_energy_J_per_m2": 0.26, "ionisation_energy_eV": 8.76, "electron_affinity_eV": 6.31, "ionisation_energy_hse06_eV": 9.61, "electron_affinity_hse06_eV": 5.5, "gap_at_face_eV": 1.44, "filled_surface_states_above_valence_top_eV": 1.01, "tensile_surface_stress_averaged_over_directions_N_per_m": -0.2, "outer_atoms_move_out_from_slab_middle_A": {"Cl": -0.08}}, "ground_state": {"method": "r²SCAN", "program": "dft", "energy_above_hull_meV_per_atom": 0, "magnetic_order": "none"}, "notes_on_the_results": {"notes": ["The band edges in HSE06 rest on its gap for the crystal, of 4.10 eV. Spin–orbit coupling, which is left out, may narrow this gap, as it does those of UO₃'s forms by 0.4 to 1.0 eV (Wei et al., 2025). Without it, HSE06's gaps for four of those are 0.3 to 1.3 eV wider than the measured ones. A uranyl group also absorbs light from about 2.5 eV (Skrodzki et al., 2018, Sci. Rep. 8, 11629), by an excitation within the group, which a band gap leaves out.", "The values leave out spin–orbit coupling, which takes the crystal's gap from 2.45 to 2.18 eV, and can move both band edges.", "Another cut of this face gives 0.3 J/m².", "The remaining notes are on the crystal's structure and ground state.", "The ground state's band edges weren't searched for again with spin–orbit coupling, so its gap with that may be too wide."]}, "run_times": {"this_property": ["The learned potential PET-OMat, first guess at the structure, which DFT may not use (36 atoms): 17 s on 4 vCPUs (AMD EPYC).", "The learned potential PET-OMat, screening and relaxations of candidate slabs, 4 runs: from 13 s (at most 200 atoms) to 17 min (at most 128 atoms, 13 faces) on 16 vCPUs (AMD EPYC), summing to 23 min.", "r²SCAN relaxation in a fixed cell, 8 runs (6 k-points, cell with vacuum): from 48 s (36 atoms, 7 steps) to 1.8 min (72 atoms, 12 steps) on 16 vCPUs, summing to 9.5 min.", "r²SCAN single point, 13 runs: from 11 s (36 atoms, 24 k-points) to 2.7 min (108 atoms, 8 k-points, cell with vacuum) on 16 vCPUs, summing to 8.8 min.", "r²SCAN single point, 2 runs (36 atoms, 4 k-points, cell with vacuum): 82 to 91 s each on 4 vCPUs (Intel Xeon).", "r²SCAN single point with band energies, 4 runs (8 k-points, cell with vacuum): from 52 s to 3.2 min (both of those: 72 atoms, bands at 17 k-points) on 16 vCPUs, summing to 8.5 min.", "r²SCAN single point with band energies, 2 runs (36 atoms, bands at 1 k-point): 20 s (8 k-points) and 22 s (12 k-points) on 4 vCPUs (AMD EPYC).", "HSE06 single point with band energies (36 atoms, 12 k-points, bands at 1 k-point): 5.1 min on 32 vCPUs (Intel Xeon).", "HSE06 single point (72 atoms, 2 k-points, cell with vacuum): 80 min on 32 vCPUs (Intel Xeon).", "HSE06 single point, 3 runs (36 atoms, 4 k-points, cell with vacuum): 8.6 to 27 min each on 16 vCPUs, summing to 57 min.", "Together these used 74 vCPU-hours.", "These runs were for 4 cuts of its faces together."]}}